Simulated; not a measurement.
{"formula": "Zn2NiTa2O8", "space_group": "C2/c", "property": "magnetic ground state among collinear orders", "method": {"name": "r²SCAN+U (U = 2.4 eV on Ni)", "program": "dft", "known_error": "On oxides and halides with a U in our tests, it told rightly whether a magnet has a net moment or is an antiferromagnet in 158 of 184, missed measured ordered moments by 0.3 μB on average, and gave an order to 10 of 11 that really have none. Its competing phases and elements may have used any of our builds. Put on one zero, their energies agreed within 0.13 meV per atom in nine of ten, but about one magnetic run in fifty ended in another state."}, "notes": ["The moments are spins alone, and a site's is that within a sphere whose radius is about 0.4 of its atom's shortest bond.", "A label such as O1 counts that element's sites, in the structure's order.", "The values with spin–orbit coupling rest on a further run, with no atom moved and the spins started along c. All the others leave it out.", "In our tests on oxides of divalent Mn or Ni, the gap in r²SCAN with a U was mostly too narrow, by up to 1.8 eV."], "caution": "Some of these results are doubtful; see the notes after them.", "values": {"magnetic_order": "ferromagnetic", "kind_of_order_is_decided_in_this_method": false, "net_moment_μB_per_formula_unit": 2.0, "magnetisation_T": 0.16, "site_moments_μB": {"Ni": 1.72, "O1": 0.05}, "with_spin_orbit": {"sizes_of_spin_moments_μB": {"Ni": 1.72}, "net_spin_moment_μB_per_formula_unit": 2.0}, "without_it_on_the_same_k_points": {"sizes_of_spin_moments_μB": {"Ni": 1.72}, "net_spin_moment_μB_per_formula_unit": 2.0}, "list_of_orders": [{"order": "spins opposed in none of the Ni–Ni pairs at 3.07 Å, all at 4.95 Å, all at 5.86 Å and half at 9.89 Å", "energy_meV_per_magnetic_atom": -0.1}, {"order": "spins opposed in none of the Ni–Ni pairs at 3.07 Å, none at 4.95 Å, none at 5.86 Å and all at 9.89 Å", "energy_meV_per_magnetic_atom": 0.0}, {"order": "parallel spins", "energy_meV_per_magnetic_atom": 0}, {"order": "spins opposed in half of the Ni–Ni pairs at 3.07 Å, half at 4.95 Å, none at 5.86 Å and none at 9.89 Å", "energy_meV_per_magnetic_atom": 1.2}, {"order": "spins opposed in all of the Ni–Ni pairs at 3.07 Å, all at 4.95 Å, none at 5.86 Å and all at 9.89 Å", "energy_meV_per_magnetic_atom": 2.9}]}, "structure": {"cell": {"a": 18.934, "b": 5.855, "c": 5.199, "beta": 90.23}, "sites": [["Zn", "8f", 0.2194, 0.155, 0.2641], ["Ni", "4e", 0, 0.1402, 0.25], ["Ta", "8f", 0.1134, 0.339, 0.7611], ["O", "8f", 0.058, 0.121, 0.914], ["O", "8f", 0.068, 0.3843, 0.4229], ["O", "8f", 0.1785, 0.3992, 0.06], ["O", "8f", 0.1926, 0.1456, 0.634]], "relaxed_in": "r²SCAN+U (U = 2.4 eV on Ni)", "starting_structure": "a calculated one from the Materials Project"}, "ground_state": {"method": "r²SCAN+U", "program": "dft", "energy_above_hull_meV_per_atom": 9}, "notes_on_the_results": {"notes": ["By their coarse meshes of k-points, the list's energies can be several meV off.", "The magnetic order is undecided, since the lowest states are too close to rank with confidence. One of them has opposed spins and no net moment, and the values are for another.", "This is the lowest state found from 11 collinear starts. The list's distances and energies, per Ni, are from rougher runs with fewer k-points, on the structure relaxed from parallel spins. With the full k-points, and relaxed only where that promised a gain, the best other state lies within 0.1 meV per Ni of it. The gap depends on the order: in r²SCAN+U and on the same k-points, another state, with opposed spins and no net moment, has a gap that is 0.17 eV wider. In the rougher runs, an opposed order at +2.9 meV per Ni has a gap in r²SCAN+U that is 0.29 eV wider than parallel spins'. The list leaves out further states, from +1.2 up."]}}